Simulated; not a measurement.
{"formula": "Cs2K3NaI6", "space_group": "C2/m", "property": "orbital make-up of the electronic states", "method": {"name": "r²SCAN+rVV10, with Löwdin's projections of the states", "program": "our DFT code", "known_error": "In our tests on 61 crystals, our DFT code and VASP agreed within 0.05 eV on a centre and 1 point on a share nine times in ten, but another choice of orbitals often changes a share by 10 to 60% of itself, and typically moves a centre by 0.1 eV, or by 0.3 for an early metal's d and 0.7 for a metal's p."}, "notes": ["Our DFT code projects the states on free atoms' orbitals, made orthogonal by Löwdin's method, and our own script averages over energy, so counts and shares are approximate.", "A shell's centre is the mean energy of the middle 80% of its filled states, over all its element's atoms, and its marks are the means around their 10% and 90% points. Its count includes its share of the bonds, so a formally empty shell has one too.", "Energies are from the valence-band top, and states are counted down to −17 eV. A shell may have gaps between its marks, so its centre is a mean and needn't be a level. Weight in a distant band can pull a mark far out, and the centre too.", "The shares of the highest filled and the lowest empty state are means over any states that are degenerate with them. Those within 0.3 eV can differ, since a flatter band nearby can outweigh that state.", "The empty d shell of Cs isn't projected on, so the other atoms' shares take in part of that weight.", "These states are calculated without spin–orbit coupling, which would split Cs 5p and I 5p.", "The remaining notes are on the crystal's structure and ground state.", "The gap of a halide in r²SCAN+rVV10 is typically 25 to 35% too narrow, by our tests.", "With spin–orbit coupling a gap in r²SCAN+rVV10 is usually too narrow, so it needn't be nearer the real one than the gap without."], "caution": "Some of these results are doubtful; see the notes after them.", "structure": {"cell": {"a": 8.838, "b": 15.215, "c": 8.694, "beta": 109.76}, "sites": [["Cs", "4g", 0, 0.1654, 0], ["K", "2c", 0, 0, 0.5], ["K", "4h", 0, 0.3268, 0.5], ["Na", "2b", 0, 0.5, 0], ["I", "4i", 0.2877, 0, 0.2549], ["I", "8j", 0.2399, 0.3468, 0.2604]], "relaxed_in": "r²SCAN+rVV10", "starting_structure": "a calculated one from the Alexandria database"}, "values": {"filled_shells": {"Cs 5p": {"electrons_per_atom": 6.0, "centre_eV": -6.88, "lower_mark_eV": -6.9, "upper_mark_eV": -6.8}, "K 3p": {"electrons_per_atom": 6.0, "centre_eV": -12.4, "lower_mark_eV": -12.5, "upper_mark_eV": -12.3}, "I 5p": {"electrons_per_atom": 5.7, "centre_eV": -0.58, "lower_mark_eV": -1.1, "upper_mark_eV": -0.2}}, "shares_within_0.3_eV_of_the_valence_band_top_percent": {"I 5p": 98, "the rest": 2}, "shares_within_0.3_eV_of_the_conduction_band_bottom_percent": {"I 5p": 3, "the rest": 97}, "shares_of_the_highest_filled_state_percent": {"I 5p": 99, "the rest": 1}, "shares_of_the_lowest_empty_state_percent": {"the rest": 100}}, "ground_state": {"method": "r²SCAN+rVV10", "program": "our DFT code", "energy_above_hull_meV_per_atom": 44, "magnetic_order": "none"}, "notes_on_the_results": {"notes": ["The highest energy at which Cs 5p holds most of the states is −6.78 eV, and the next band begins 5.30 eV above that. The highest energy at which K 3p holds most of the states is −12.33 eV, and the next band begins 1.45 eV above that.", "The rest of the states lies in shells that aren't named, such as most elements' outer s, or in no orbital, as between the atoms. At the conduction-band bottom it is so large that the named shells are a poor description. Most metals' empty p shells aren't projected on, so their neighbours' counts and shares take in part of that weight."]}, "run_times": {"this_property": ["Our DFT code, r²SCAN+rVV10 single point with density of states (12 atoms, 48 k-points, 448-point k-mesh for the density of states): 55 s on 16 vCPUs (Intel Xeon)."]}}